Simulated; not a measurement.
{"formula": "Ni3Sn", "space_group": "Pm-3m", "property": "surface energy and work function", "of": {"face": "(1 1 0)", "termination": "half a plane of NiSn, with 2 Ni at 1.30 Å beneath it as cut"}, "method": {"name": "r²SCAN on a slab", "program": "dft", "known_error": "In our r²SCAN tests, work functions were 0.2 eV too low on average and up to 0.7 (37 faces of 16 crystals), and five elements' mean surface energies within 21% of measurement; compounds' are untested."}, "notes": ["The slab has no spin, so any moment that Ni would take up at the face is left out.", "The surface stress is rough: in our test on one face of a metal, it went from 0.8 to 1.9 N/m with the mesh and the thickness.", "The cut leaves half of one plane on each side, and a face that ends in a whole plane can have very different values.", "The cut breaks 31.2 Ni–Ni (2.61 Å) and 31.2 Ni–Sn (2.61 Å) bonds per nm², for the two new faces together.", "The slab is bare and stoichiometric. A learned potential (PET-OMat) chose its cut and starting positions, from which r²SCAN relaxed it. A reconstruction may have been missed, and no other thickness was tried.", "The values leave out spin–orbit coupling."], "values": {"surface_energy_J_per_m2": 1.95, "work_function_eV": 4.54, "tensile_surface_stress_averaged_over_directions_N_per_m": 1.6, "outer_atoms_move_out_from_slab_middle_A": {"Sn": 0.03, "Ni": -0.21}}, "structure": {"cell": {"a": 3.688}, "sites": [["Ni", "3c", 0, 0.5, 0.5], ["Sn", "1a", 0, 0, 0]], "relaxed_in": "r²SCAN", "starting_structure": "a measured one from the Crystallography Open Database", "slab": {"atoms": 48, "thickness_A": 15.6, "surface_cell": {"a": 5.22, "b": 7.38, "gamma": 90.0}}}, "ground_state": {"method": "r²SCAN", "program": "dft", "energy_above_hull_meV_per_atom": 6, "magnetic_order": "none"}, "notes_on_the_results": {"notes": ["Another cut of this face gives 1.96 J/m², as the mean of its two sides.", "Another cut of this face gives 1.86 J/m²."]}, "run_times": {"this_property": ["The learned potential PET-OMat, first guess at the structure, which DFT may not use (4 atoms): 8 s on 4 vCPUs (AMD EPYC).", "The learned potential PET-OMat, screening and relaxations of candidate slabs, 3 runs (at most 112 atoms): from 28 s (1 face) to 95 s (8 faces) on 16 vCPUs (AMD EPYC), summing to 2.6 min.", "r²SCAN relaxation in a fixed cell, 5 runs (cell with vacuum): from 56 s (16 atoms, 100 k-points, 3 steps) to 3.3 min (48 atoms, 35 k-points, 4 steps) on 16 vCPUs (AMD EPYC), summing to 9.8 min.", "r²SCAN single point, 4 runs (cell with vacuum): from 41 s (28 atoms, 121 k-points) to 6.4 min (48 atoms, 88 k-points) on 16 vCPUs (AMD EPYC), summing to 11 min.", "r²SCAN single point, 5 runs: from 10 s (4 atoms, 4,050 k-points) to 83 s (8 atoms, 2,200 k-points) on 4 vCPUs (AMD EPYC), summing to 3.5 min.", "Together these used 6.6 vCPU-hours.", "These runs were for 5 cuts of its faces together."]}}